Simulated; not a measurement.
{"formula": "Y2Pd3Au2", "space_group": "C2/m", "property": "Mössbauer parameters", "of": {"nucleus": "197Au"}, "method": {"name": "r²SCAN", "program": "dft", "known_error": "Those of linear gold(I) were 11 to 38% too small, and those of square-planar gold(III) up to 1.9 mm/s off, most of all where the measured one is near zero."}, "notes": ["Spin–orbit coupling is left out, which can move the gradients at and beside Au. In our tests it moved some heavy elements' by next to nothing, and Bi's in Bi₂Se₃ by over half.", "The line was fitted to shifts from −1.47 to +2.45 mm/s, so one outside that range may be further off."], "values": {"sites": {"Au": {"isomer_shift_mm_per_s": null, "quadrupole_splitting_mm_per_s": -1.07, "Vzz_1e21_V_per_m2": -9.75, "asymmetry": 0.48, "Vzz_axis": "at 44° to its shortest bond (to Pd)"}}}, "structure": {"cell": {"a": 9.583, "b": 4.028, "c": 6.841, "beta": 95.52}, "sites": [["Y", "4i", 0.4176, 0, 0.2598], ["Pd", "2a", 0, 0, 0], ["Pd", "4i", 0.2906, 0, 0.8657], ["Au", "4i", 0.1371, 0, 0.4152]], "relaxed_in": "r²SCAN", "starting_structure": "a calculated one from the Alexandria database"}, "ground_state": {"method": "r²SCAN", "program": "dft", "energy_above_hull_meV_per_atom": 55, "magnetic_order": "none"}, "notes_on_the_results": {"notes": ["The parameters are for atoms at rest. Velocities are for the γ ray of 77.3 keV. The splitting has the sign of eQVzz, for the ground level's tabulated quadrupole moment Q of +547 mb (Stone, IAEA, INDC(NDS)-0833, 2021).", "At Au the isomer shift comes out as +4.22 mm/s.", "By Löwdin's projections in the DFT code, Au's d orbitals hold 9.64 electrons, and dxy + dx²−y² − (dxz + dyz)/2 − dz² is 0.00, with z along the axis of Vzz. These counts move charge from anions to cations, so they compare only between sites with like neighbours, and to about 0.03 electron. A positive imbalance makes Vzz more positive, but uneven p orbitals, which aren't counted, often outweigh it.", "The isomer shift is against a source in Pt, from the density at the nucleus by a straight line that is fitted to the measured shifts of 12 sites. It misses those by nearly a fifth of their range, so the shift isn't given as a value."]}, "run_times": {"this_property": ["r²SCAN single point with electric field gradients (7 atoms, 3,240 k-points): 41 s on 16 vCPUs (Intel Xeon).", "r²SCAN single point with electric field gradients on a coarser k-mesh as a check (7 atoms, 1,470 k-points): 58 s on 4 vCPUs (Intel Xeon).", "r²SCAN single point (7 atoms, 768 k-points): 14 s on 16 vCPUs (AMD EPYC).", "Together these used 19 vCPU-minutes."]}}